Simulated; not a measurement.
{"formula": "Ti3Ni12Ga", "space_group": "P-6m2", "property": "magnetic ground state among collinear orders", "method": {"name": "r²SCAN", "program": "dft", "known_error": "On metals of V to Ni other than oxides and halides in our tests, it told rightly whether a magnet has a net moment or is an antiferromagnet in 82 of 96, made strong magnets' net moments 14% too large on average, and gave moments to 13 of 22 that have no magnetic order. Its competing phases and elements may have used any of our builds. Put on one zero, their energies agreed within 0.13 meV per atom in nine of ten, but about one magnetic run in fifty ended in another state."}, "notes": ["The moments are spins alone, and a site's is that within a sphere whose radius is about 0.4 of its atom's shortest bond.", "A label such as Ti1 counts that element's sites, in the structure's order.", "Moments that are too large can reverse the polarisation's sign, as they do in iron.", "In our tests r²SCAN made most magnetic metals' net moments too large, a few by over half. A weak moment can be several times too large, and even a large one may not be real."], "caution": "Some of these results are doubtful; see the notes after them.", "structure": {"cell": {"a": 5.041, "c": 8.211}, "sites": [["Ti", "1a", 0, 0, 0], ["Ti", "2h", "1/3", "2/3", 0.2463], ["Ni", "3j", 0.5063, 0.4937, 0], ["Ni", "3k", 0.1616, 0.8384, 0.5], ["Ni", "6n", 0.8335, 0.1665, 0.2504], ["Ga", "1f", "2/3", "1/3", 0.5]], "relaxed_in": "r²SCAN", "starting_structure": "a calculated one, made by putting other elements into a structure from the Materials Project or the Crystallography Open Database and relaxing it with the learned potential PET-OMat"}, "values": {"magnetic_order": "ferromagnetic", "kind_of_order_is_decided_in_this_method": false, "net_moment_μB_per_formula_unit": 0.56, "magnetisation_T": 0.036, "site_moments_μB": {"Ti1": -0.04, "Ti2": -0.05, "Ni1": 0.04, "Ni2": 0.13, "Ni3": 0.06}, "spin_polarisation_at_fermi_level_percent": -74, "list_of_orders": [{"order": "parallel spins", "energy_meV_per_magnetic_atom": 0}, {"order": "no moments", "energy_meV_per_magnetic_atom": 3.1}]}, "ground_state": {"method": "r²SCAN", "program": "dft", "energy_above_hull_meV_per_atom": 10}, "notes_on_the_results": {"notes": ["By their coarse meshes of k-points, the list's energies can be several meV off.", "The polarisation is averaged over about 0.1 eV, and is negative since it favours the minority spin.", "Another structure of this formula, one from Alexandria in space group P4/mmm, lies 9 meV per atom below the crystal.", "The magnetic order is undecided, since no order with opposed spins was tried. The values are for parallel spins. DFT often gives a metal weak moments that the real one lacks, so this one's may not be real.", "This is the lowest state found from two collinear starts. The list's distances and energies, per magnetic atom, are from rougher runs with fewer k-points, on the structure relaxed from parallel spins. With the full k-points, and relaxed only where that promised a gain, the best other state lies 3.3 meV per magnetic atom higher. The atoms that count as magnetic here are 1/4 of the Ni."]}}